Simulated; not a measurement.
{"formula": "Pr2CuO4", "space_group": "I4/mmm", "property": "effective masses", "method": {"name": "r²SCAN without spin–orbit coupling or phonons, as the bare bands' conductivity masses, averaged over each edge's carriers at 300 K", "program": "Our DFT code and BoltzTraP2 26.3.1", "known_error": "We have no test on magnets, whose masses depend strongly on the functional."}, "notes": ["A carrier's mass is the harmonic mean over directions.", "The distance to the next band is the least at one k-point, among the states within 0.1 eV of the edge.", "Real 4f levels, which are left out, can lie within the gap, and then take the place of a band edge.", "The moments are held in their order, which a real crystal may have lost at 300 K. Another order, even of nearly the same energy, can halve or double a heavy mass.", "Values are capped at 50 mₑ. A heavier mass is only rough, and the interpolation's noise can make it far too light.", "The remaining notes are on the crystal's structure and ground state.", "Pr is calculated as trivalent, with its 4f electrons held in the core, so their moment and levels are left out. Its PAW file is pslibrary's, regenerated with an added f projector that was set by agreement with VASP.", "r²SCAN can choose the wrong magnetic order, or give one to a crystal that really has none."], "caution": "Some of these results are doubtful; see the notes after them.", "values": {"electron_mass_mₑ": 0.8, "electron_masses_by_direction_mₑ": {"in the ab plane": 0.53, "along c": "over 50"}, "electron_density_of_states_mass_mₑ": 2.4, "effective_density_of_conduction_states_at_300_K_per_cm3": 9.1e+19, "distance_to_the_next_conduction_band_of_its_spin_eV": 4.55, "hole_mass_mₑ": 0.53, "hole_masses_by_direction_mₑ": {"in the ab plane": 0.35, "along c": "over 50"}, "hole_density_of_states_mass_mₑ": 2.6, "effective_density_of_valence_states_at_300_K_per_cm3": 1.1e+20, "distance_to_the_next_valence_band_of_its_spin_eV": 0.25}, "structure": {"cell": {"a": 3.975, "c": 12.43}, "sites": [["Pr", "4e", 0, 0, 0.3514], ["Cu", "2a", 0, 0, 0], ["O", "4c", 0, 0.5, 0], ["O", "4d", 0, 0.5, 0.25]], "relaxed_in": "r²SCAN", "starting_structure": "a measured one from the Crystallography Open Database"}, "ground_state": {"method": "r²SCAN", "program": "our DFT code", "energy_above_hull_meV_per_atom": 0, "magnetic_order_without_4f_moments": "antiferromagnetic"}, "notes_on_the_results": {"notes": ["Electrons: 0.53 mₑ in the ab plane and 1100 along c, with a harmonic mean of 0.80. Their density-of-states mass, with all bands and valleys, is 2.37 mₑ. At the edge's own wavevector, the next band of its spin lies 4.82 eV higher. Among the states within 0.1 eV of the edge, that vertical distance falls to about 4.55 eV.", "Holes: 0.35 mₑ in the ab plane and 460 along c, with a harmonic mean of 0.53. Their density-of-states mass, with all bands and valleys, is 2.62 mₑ. At the edge's own wavevector, the next band of its spin lies 0.33 eV lower. Among the states within 0.1 eV of the edge, that vertical distance falls to about 0.25 eV.", "The gap of these bands, 0.24 eV, is well under HSE06's, 2.27, but HSE06 can overstate the gaps of such compounds, so either may be the nearer.", "The magnetic cell is twice as large as the crystal's primitive cell. That folds the bands, so the next band can be the same one, brought from another wavevector.", "The remaining notes are on the crystal's structure and ground state.", "Without a U, the gap in r²SCAN of a compound with moments on an open d shell can be several times too narrow."]}, "run_times": {"this_property": ["Our DFT code, r²SCAN single point with band energies, 7 runs (14 atoms, 200 k-points, spin-polarised): from 10 s (bands at 2 k-points) to 25 s (bands at 264 k-points) on 16 vCPUs (AMD EPYC), summing to 2.1 min.", "BoltzTraP2, band interpolation and Boltzmann transport (14 atoms, 8 bands, 784 irreducible k-points): 40 s on 4 vCPUs (AMD EPYC).", "Together these used 36 vCPU-minutes."]}}